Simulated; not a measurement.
{"formula": "PbAlO(BO3)", "space_group": "Pnma", "property": "the elastic constants, and the bulk, shear and Young's moduli", "method": {"name": "small strains, starting from the crystal as relaxed in vdW-DF2", "program": "VASP 6.6.1", "run_in": "vdW-DF2", "as_run": ["VASP strained the relaxed crystal, in vdW-DF2."], "by_quantity": ["bulk modulus: vdW-DF2, Hill's mean"], "in_general": "The cell is strained slightly along each independent direction, its atoms are relaxed, and the elastic constants are read from the stresses, in the ground state's own method and magnetic order. The moduli are Hill's means for a dense polycrystal at 0 K. They say how a perfect crystal gives at first, and nothing of when it yields or breaks. Our DFT code, VASP or ABINIT gives the forces and stresses, and our own scripts fit the constants to them. Outside our DFT code they also relax the atoms, and they correct VASP's stress for its cutoff."}, "notes": ["VASP strained the relaxed crystal, in vdW-DF2."], "caution": "Some of these results are doubtful; see the notes after them.", "values": {"bulk_modulus_in_GPa": 74, "shear_modulus_in_GPa": 43, "Young's_modulus_in_GPa": 109}, "structure": {"cell": {"a": 6.997, "b": 5.894, "c": 8.38}, "sites": [["Pb", "4c", 0.052, 0.25, 0.3589], ["Al", "4a", 0, 0, 0], ["B", "4c", 0.2723, 0.25, 0.756], ["O", "4c", 0.1726, 0.25, 0.9001], ["O", "4c", 0.4013, 0.25, 0.3953], ["O", "8d", 0.1751, 0.5461, 0.1831]], "relaxed_in": "vdW-DF2", "starting_structure": "a measured one from the Crystallography Open Database"}, "notes_on_the_results": {"notes": ["Elastic constants in GPa (atoms relaxed under strains of about 1%, x along a and y in the plane of a and b): C₁₁ = 73.3, C₁₂ = 30.4, C₁₃ = 76.4, C₂₂ = 208, C₂₃ = 60.7, C₃₃ = 139, C₄₄ = 75.9, C₅₅ = 60.7, C₆₆ = 47.0.", "A polycrystal, by Hill's mean: bulk modulus 73.8 GPa, shear modulus 43.3 GPa, Young's modulus 109 GPa, Poisson's ratio 0.25. The crystal is so anisotropic that the mean is only a rough guide, since Reuss's and Voigt's bounds put the shear modulus between 32.9 and 53.6 GPa."]}, "run_times": {"this_calculation": ["The learned potential PET-OMat, finite-difference Hessian to precondition DFT's relaxation, 7 runs (28 atoms): 10 to 11 s each on 4 vCPUs (Intel Xeon), summing to 74 s.", "VASP, vdW-DF2 relaxation in a fixed cell for the elastic constants, 7 runs (28 atoms, 72 k-points): from 4.0 min (3 steps) to 11 min (6 steps) on 32 vCPUs (AMD EPYC), summing to 53 min.", "Together these used 28 vCPU-hours."]}}